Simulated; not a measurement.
{"series": "A free film of a compound in the phase polar orthorhombic (Pca2₁) with (001) faces, 12 layers of cations thick, at its crystal's own lattice, with 2 × (H2O taken up) on each face of the cell, with 1 × (H⁺ taken off on the polarisation's positive face and H⁺ added on its negative one) in the cell", "what_changes": "the compound", "about": "These values are gathered from the members' own records, and the series may have further members that aren't given here. A pair of members is compared in the methods that have both. The methods disagree on it if two put it in opposite orders, each by more than any stated margin, and it's otherwise too close to tell if one is within that margin. Signs are counted likewise. A percentage is null where the mean size is within the margin. Agreement between methods doesn't show that they're right.", "quantities": [{"quantity": "the mean surface energy of its two faces, against free H2O at 0 K, in J/m²", "methods_and_checks": ["Single points, in VASP unless another code is named, on r²SCAN+rVV10 structures that the learned potential PET-MAD searched, at 0 K with static nuclei. One-shot HSE06 is HSE06's energy and levels on r²SCAN+rVV10's orbitals, without self-consistency. It hasn't been checked against measurements. A search with twice the effort, from another seed, found a lower form, by over 0.02 J/m², in 3 of 34 films with an ending or moved ions that keep their phase. The largest gain was 0.09 J/m², or 8% of their mean surface energy. The records give the forms so found, but a film with no such start may have missed as much."], "members": [{"member": "HfO2", "r²SCAN+rVV10": -0.174, "r²SCAN": -0.216, "PBEsol": -0.287, "LDA": -0.617, "one-shot HSE06": -0.08}, {"member": "ZrO2", "r²SCAN+rVV10": -0.19, "r²SCAN": -0.225, "PBEsol": -0.283, "LDA": -0.599, "one-shot HSE06": -0.087}, {"member": "Hf0.5Zr0.5O2", "note": "The bare film that its change counts from is only metastable, 0.99 J/m² over one that has left the phase, in r²SCAN+rVV10.", "r²SCAN+rVV10": -0.187, "r²SCAN": -0.225, "PBEsol": -0.289, "LDA": -0.61, "one-shot HSE06": -0.089}], "agreement": {"margin": 0.02, "all methods": {"on_each_member's_sign": {"agree": 3, "disagree": 0}, "on_each_pair's_order": {"agree": 0, "disagree": 0, "too_close_to_tell": 3}}, "r²SCAN against r²SCAN+rVV10": {"on_each_member's_sign": {"agree": 3, "disagree": 0}, "on_each_pair's_order": {"agree": 0, "disagree": 0, "too_close_to_tell": 3}, "mean_difference": -0.0383, "mean_absolute_difference_as_percent_of_the_mean_size": 20.9, "mean_absolute_difference_in_changes_between_members_as_percent_of_their_mean_size": null}, "PBEsol against r²SCAN+rVV10": {"on_each_member's_sign": {"agree": 3, "disagree": 0}, "on_each_pair's_order": {"agree": 0, "disagree": 0, "too_close_to_tell": 3}, "mean_difference": -0.103, "mean_absolute_difference_as_percent_of_the_mean_size": 55.9, "mean_absolute_difference_in_changes_between_members_as_percent_of_their_mean_size": null}, "LDA against r²SCAN+rVV10": {"on_each_member's_sign": {"agree": 3, "disagree": 0}, "on_each_pair's_order": {"agree": 0, "disagree": 0, "too_close_to_tell": 3}, "mean_difference": -0.425, "mean_absolute_difference_as_percent_of_the_mean_size": 231.4, "mean_absolute_difference_in_changes_between_members_as_percent_of_their_mean_size": null}, "one-shot HSE06 against r²SCAN+rVV10": {"on_each_member's_sign": {"agree": 3, "disagree": 0}, "on_each_pair's_order": {"agree": 0, "disagree": 0, "too_close_to_tell": 3}, "mean_difference": 0.0983, "mean_absolute_difference_as_percent_of_the_mean_size": 53.5, "mean_absolute_difference_in_changes_between_members_as_percent_of_their_mean_size": null}}}, {"quantity": "the film's energy over the compound's usual crystal, against free H2O at 0 K, in meV per cation", "methods_and_checks": ["Single points, in VASP unless another code is named, on r²SCAN+rVV10 structures that the learned potential PET-MAD searched, at 0 K with static nuclei. One-shot HSE06 is HSE06's energy and levels on r²SCAN+rVV10's orbitals, without self-consistency. It hasn't been checked against measurements. A search with twice the effort, from another seed, found a lower form, by over 0.02 J/m², in 3 of 34 films with an ending or moved ions that keep their phase. The largest gain was 0.09 J/m², or 8% of their mean surface energy. The records give the forms so found, but a film with no such start may have missed as much."], "members": [{"member": "HfO2", "r²SCAN+rVV10": 21.1, "r²SCAN": 32.2, "PBEsol": 20.9, "LDA": -35.5, "one-shot HSE06": 61.0}, {"member": "ZrO2", "r²SCAN+rVV10": 8.3, "r²SCAN": 18.8, "PBEsol": 13.0, "LDA": -43.1, "one-shot HSE06": 50.3}, {"member": "Hf0.5Zr0.5O2", "note": "The bare film that its change counts from is only metastable, 0.99 J/m² over one that has left the phase, in r²SCAN+rVV10.", "r²SCAN+rVV10": 13.6, "r²SCAN": 24.3, "PBEsol": 16.1, "LDA": -40.0, "one-shot HSE06": 54.6}], "agreement": {"margin": 3.0, "all methods": {"on_each_member's_sign": {"agree": 0, "disagree": 3}, "on_each_pair's_order": {"agree": 3, "disagree": 0}}, "r²SCAN against r²SCAN+rVV10": {"on_each_member's_sign": {"agree": 3, "disagree": 0}, "on_each_pair's_order": {"agree": 3, "disagree": 0}, "mean_difference": 10.8, "mean_absolute_difference_as_percent_of_the_mean_size": 75.1, "mean_absolute_difference_in_changes_between_members_as_percent_of_their_mean_size": 4.7}, "PBEsol against r²SCAN+rVV10": {"on_each_member's_sign": {"agree": 3, "disagree": 0}, "on_each_pair's_order": {"agree": 3, "disagree": 0}, "mean_difference": 2.33, "mean_absolute_difference_as_percent_of_the_mean_size": 17.2, "mean_absolute_difference_in_changes_between_members_as_percent_of_their_mean_size": 38.3}, "LDA against r²SCAN+rVV10": {"on_each_member's_sign": {"agree": 0, "disagree": 3}, "on_each_pair's_order": {"agree": 3, "disagree": 0}, "mean_difference": -53.9, "mean_absolute_difference_as_percent_of_the_mean_size": 375.8, "mean_absolute_difference_in_changes_between_members_as_percent_of_their_mean_size": 40.6}, "one-shot HSE06 against r²SCAN+rVV10": {"on_each_member's_sign": {"agree": 3, "disagree": 0}, "on_each_pair's_order": {"agree": 3, "disagree": 0}, "mean_difference": 41.0, "mean_absolute_difference_as_percent_of_the_mean_size": 285.8, "mean_absolute_difference_in_changes_between_members_as_percent_of_their_mean_size": 16.4}}}, {"quantity": "the film's gap, in eV", "methods_and_checks": ["Single points, in VASP unless another code is named, on r²SCAN+rVV10 structures that the learned potential PET-MAD searched, at 0 K with static nuclei. One-shot HSE06 is HSE06's energy and levels on r²SCAN+rVV10's orbitals, without self-consistency. The crystals' ionisation energies in HSE06, one-shot or self-consistent, against 9 from photoemission on oxides and GaN: 7% off on average (our mark is 10%), and 3 are too large in size; the changes between them are 71% off (mark 50%), and 24 of 27 go the right way. This missed our marks. A search with twice the effort, from another seed, found a lower form, by over 0.02 J/m², in 3 of 34 films with an ending or moved ions that keep their phase. The largest gain was 0.09 J/m², or 8% of their mean surface energy. The records give the forms so found, but a film with no such start may have missed as much. With hydrogen on the faces, the levels depend on which of several nearly tied arrangements is lowest. In 33 of our first 94 watered films with several forms, those within 0.1 eV of each other differed by over 0.5 eV in the vacuum's step, and by up to 1.9 eV, or 30% of an ionisation energy. One-shot gaps are wider than self-consistent ones by 10% in TiO2, 32% in CeO2, and within 5% of them in our other compounds that had both."], "members": [{"member": "HfO2", "r²SCAN+rVV10": 4.08, "one-shot HSE06": 4.83}, {"member": "ZrO2", "r²SCAN+rVV10": 3.91, "one-shot HSE06": 5.14}, {"member": "Hf0.5Zr0.5O2", "note": "The bare film that its change counts from is only metastable, 0.99 J/m² over one that has left the phase, in r²SCAN+rVV10.", "r²SCAN+rVV10": 4.03, "one-shot HSE06": 5.27}], "agreement": {"margin": 0.05, "one-shot HSE06 against r²SCAN+rVV10": {"on_each_member's_sign": {"agree": 3, "disagree": 0}, "on_each_pair's_order": {"agree": 1, "disagree": 1, "too_close_to_tell": 1}, "mean_difference": 1.07, "mean_absolute_difference_as_percent_of_the_mean_size": 26.8, "mean_absolute_difference_in_changes_between_members_as_percent_of_their_mean_size": 288.2}}}, {"quantity": "the crystal's ionisation energy through the film's faces, as their mean, in eV", "methods_and_checks": ["Single points, in VASP unless another code is named, on r²SCAN+rVV10 structures that the learned potential PET-MAD searched, at 0 K with static nuclei. One-shot HSE06 is HSE06's energy and levels on r²SCAN+rVV10's orbitals, without self-consistency. The crystals' ionisation energies in HSE06, one-shot or self-consistent, against 9 from photoemission on oxides and GaN: 7% off on average (our mark is 10%), and 3 are too large in size; the changes between them are 71% off (mark 50%), and 24 of 27 go the right way. This missed our marks. A search with twice the effort, from another seed, found a lower form, by over 0.02 J/m², in 3 of 34 films with an ending or moved ions that keep their phase. The largest gain was 0.09 J/m², or 8% of their mean surface energy. The records give the forms so found, but a film with no such start may have missed as much. With hydrogen on the faces, the levels depend on which of several nearly tied arrangements is lowest. In 33 of our first 94 watered films with several forms, those within 0.1 eV of each other differed by over 0.5 eV in the vacuum's step, and by up to 1.9 eV, or 30% of an ionisation energy. One-shot gaps are wider than self-consistent ones by 10% in TiO2, 32% in CeO2, and within 5% of them in our other compounds that had both."], "members": [{"member": "HfO2", "r²SCAN+rVV10": 5.69, "one-shot HSE06": 6.44}, {"member": "ZrO2", "r²SCAN+rVV10": 5.76, "one-shot HSE06": 6.51}, {"member": "Hf0.5Zr0.5O2", "note": "The bare film that its change counts from is only metastable, 0.99 J/m² over one that has left the phase, in r²SCAN+rVV10.", "r²SCAN+rVV10": 5.74, "one-shot HSE06": 6.49}], "agreement": {"margin": 0.05, "one-shot HSE06 against r²SCAN+rVV10": {"on_each_member's_sign": {"agree": 3, "disagree": 0}, "on_each_pair's_order": {"agree": 1, "disagree": 0, "too_close_to_tell": 2}, "mean_difference": 0.75, "mean_absolute_difference_as_percent_of_the_mean_size": 13.1, "mean_absolute_difference_in_changes_between_members_as_percent_of_their_mean_size": null}}}, {"quantity": "the mean surface stress, in N/m", "methods_and_checks": ["Single points, in VASP unless another code is named, on r²SCAN+rVV10 structures that the learned potential PET-MAD searched, at 0 K with static nuclei. One-shot HSE06 is HSE06's energy and levels on r²SCAN+rVV10's orbitals, without self-consistency. It hasn't been checked against measurements. A search with twice the effort, from another seed, found a lower form, by over 0.02 J/m², in 3 of 34 films with an ending or moved ions that keep their phase. The largest gain was 0.09 J/m², or 8% of their mean surface energy. The records give the forms so found, but a film with no such start may have missed as much."], "members": [{"member": "HfO2", "r²SCAN+rVV10": -0.38}, {"member": "ZrO2", "r²SCAN+rVV10": -0.15}, {"member": "Hf0.5Zr0.5O2", "note": "The bare film that its change counts from is only metastable, 0.99 J/m² over one that has left the phase, in r²SCAN+rVV10.", "r²SCAN+rVV10": -0.27}]}, {"quantity": "the vacuum's level beside the polarisation's negative face, over that beside its positive one, in eV", "methods_and_checks": ["Single points, in VASP unless another code is named, on r²SCAN+rVV10 structures that the learned potential PET-MAD searched, at 0 K with static nuclei. One-shot HSE06 is HSE06's energy and levels on r²SCAN+rVV10's orbitals, without self-consistency. It hasn't been checked against measurements. A search with twice the effort, from another seed, found a lower form, by over 0.02 J/m², in 3 of 34 films with an ending or moved ions that keep their phase. The largest gain was 0.09 J/m², or 8% of their mean surface energy. The records give the forms so found, but a film with no such start may have missed as much. With hydrogen on the faces, the levels depend on which of several nearly tied arrangements is lowest. In 33 of our first 94 watered films with several forms, those within 0.1 eV of each other differed by over 0.5 eV in the vacuum's step, and by up to 1.9 eV, or 30% of an ionisation energy."], "members": [{"member": "HfO2", "r²SCAN+rVV10": -1.28, "r²SCAN": -1.29, "PBEsol": -1.16, "LDA": -1.11}, {"member": "ZrO2", "r²SCAN+rVV10": -0.91, "r²SCAN": -0.92, "PBEsol": -0.79, "LDA": -0.8}, {"member": "Hf0.5Zr0.5O2", "note": "The bare film that its change counts from is only metastable, 0.99 J/m² over one that has left the phase, in r²SCAN+rVV10.", "r²SCAN+rVV10": -0.98, "r²SCAN": -0.99, "PBEsol": -0.77, "LDA": -0.85}], "agreement": {"margin": 0.05, "all methods": {"on_each_member's_sign": {"agree": 3, "disagree": 0}, "on_each_pair's_order": {"agree": 2, "disagree": 0, "too_close_to_tell": 1}}, "r²SCAN against r²SCAN+rVV10": {"on_each_member's_sign": {"agree": 3, "disagree": 0}, "on_each_pair's_order": {"agree": 3, "disagree": 0}, "mean_difference": -0.01, "mean_absolute_difference_as_percent_of_the_mean_size": 0.9, "mean_absolute_difference_in_changes_between_members_as_percent_of_their_mean_size": 0.0}, "PBEsol against r²SCAN+rVV10": {"on_each_member's_sign": {"agree": 3, "disagree": 0}, "on_each_pair's_order": {"agree": 2, "disagree": 0, "too_close_to_tell": 1}, "mean_difference": 0.15, "mean_absolute_difference_as_percent_of_the_mean_size": 14.2, "mean_absolute_difference_in_changes_between_members_as_percent_of_their_mean_size": 24.3}, "LDA against r²SCAN+rVV10": {"on_each_member's_sign": {"agree": 3, "disagree": 0}, "on_each_pair's_order": {"agree": 2, "disagree": 0, "too_close_to_tell": 1}, "mean_difference": 0.137, "mean_absolute_difference_as_percent_of_the_mean_size": 12.9, "mean_absolute_difference_in_changes_between_members_as_percent_of_their_mean_size": 16.2}}}, {"quantity": "the polar shift in the film's middle, as a percentage of the crystal's", "methods_and_checks": ["Single points, in VASP unless another code is named, on r²SCAN+rVV10 structures that the learned potential PET-MAD searched, at 0 K with static nuclei. One-shot HSE06 is HSE06's energy and levels on r²SCAN+rVV10's orbitals, without self-consistency. It hasn't been checked against measurements. A search with twice the effort, from another seed, found a lower form, by over 0.02 J/m², in 3 of 34 films with an ending or moved ions that keep their phase. The largest gain was 0.09 J/m², or 8% of their mean surface energy. The records give the forms so found, but a film with no such start may have missed as much. With hydrogen on the faces, the levels depend on which of several nearly tied arrangements is lowest. In 33 of our first 94 watered films with several forms, those within 0.1 eV of each other differed by over 0.5 eV in the vacuum's step, and by up to 1.9 eV, or 30% of an ionisation energy."], "members": [{"member": "HfO2", "r²SCAN+rVV10": 109.0}, {"member": "ZrO2", "r²SCAN+rVV10": 108.0}, {"member": "Hf0.5Zr0.5O2", "note": "The bare film that its change counts from is only metastable, 0.99 J/m² over one that has left the phase, in r²SCAN+rVV10.", "r²SCAN+rVV10": 108.0}]}]}